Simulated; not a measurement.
{"formula": "RuRhGa2", "space_group": "Fm-3m", "property": "surface energy and work function", "of": {"face": "(1 0 0)", "termination": "half a plane of Ga, with RuRh at 1.50 Å beneath it as cut"}, "method": {"name": "r²SCAN on a slab", "program": "dft", "known_error": "In our r²SCAN tests, work functions were 0.2 eV too low on average and up to 0.7 (37 faces of 16 crystals), and five elements' mean surface energies within 21% of measurement; compounds' are untested."}, "notes": ["The surface stress is rough: in our test on one face of a metal, it went from 0.8 to 1.9 N/m with the mesh and the thickness.", "The cut leaves half of one plane on each side, and a face that ends in a whole plane can have very different values.", "The cut breaks 33.4 Ga–Ga (3.00 Å), 22.3 Rh–Ga (2.59 Å), 22.3 Ru–Ga (2.59 Å) and 11.1 Ru–Rh (3.00 Å) bonds per nm², for the two new faces together.", "The slab is bare and stoichiometric. A learned potential (PET-OMat) chose its cut and starting positions, from which r²SCAN relaxed it. A reconstruction may have been missed, and no other thickness was tried."], "values": {"surface_energy_J_per_m2": 2.31, "work_function_eV": 4.67, "tensile_surface_stress_averaged_over_directions_N_per_m": 0.8, "outer_atoms_move_out_from_slab_middle_A": {"Ga": -0.23}}, "structure": {"cell": {"a": 5.991}, "sites": [["Ru", "4a", 0, 0, 0], ["Rh", "4b", 0.5, 0.5, 0.5], ["Ga", "8c", 0.25, 0.25, 0.25]], "relaxed_in": "r²SCAN", "starting_structure": "a calculated one from the Open Quantum Materials Database", "slab": {"atoms": 20, "thickness_A": 15.0, "surface_cell": {"a": 4.24, "b": 4.24, "gamma": 90.0}}}, "ground_state": {"method": "r²SCAN", "program": "dft", "energy_above_hull_meV_per_atom": 0, "magnetic_order": "none"}, "run_times": {"this_property": ["The learned potential PET-OMat, first guess at the structure, which DFT may not use (4 atoms): 8 s on 4 vCPUs (AMD EPYC).", "The learned potential PET-OMat, screening and relaxations of candidate slabs, 3 runs (at most 112 atoms): from 19 s (1 face) to 38 s (7 faces) on 16 vCPUs (Intel Xeon), summing to 76 s.", "r²SCAN relaxation in a fixed cell, 4 runs (cell with vacuum): from 16 s (20 atoms, 81 k-points, 4 steps) to 42 s (40 atoms, 45 k-points, 4 steps) on 16 vCPUs, summing to 96 s.", "r²SCAN single point, 5 runs: from 16 s (20 atoms, 169 k-points, cell with vacuum) to 71 s (40 atoms, 104 k-points, cell with vacuum) on 16 vCPUs (AMD EPYC), summing to 2.7 min.", "r²SCAN single point, 3 runs (4 atoms): from 30 s (3,211 k-points) to 53 s (4,030 k-points) on 4 vCPUs (AMD EPYC), summing to 2.0 min.", "Together these used 98 vCPU-minutes.", "These runs were for 4 cuts of its faces together."]}}